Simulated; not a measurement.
{"series": "AlHI2*, on the clean faces of conductors", "what_changes": "the face", "about": "These values are gathered from the members' own records, and the series may have further members that aren't given here. A pair of members is compared in the methods that have both. The methods disagree on it if two put it in opposite orders, each by more than any stated margin, and it's otherwise too close to tell if one is within that margin. Signs are counted likewise. A percentage is null where the mean size is within the margin. Agreement between methods doesn't show that they're right.", "quantities": [{"quantity": "the energy of AlHI2(g) → AlHI2*, in eV", "methods_and_checks": ["Plane-wave PAW DFT. rev-vdW-DF2 made the structures and vibrations, from starts that learned potentials proposed, and r²SCAN+rVV10, optB88-vdW and RPBE are single points on those structures. optB88-vdW is close kin to rev-vdW-DF2, so their agreement shows little, and RPBE has no dispersion, so it binds large fragments too weakly. A star marks what is adsorbed. Each fragment is alone in its cell on a clean face, where a film that grows is crowded and rough. Energies are electronic, with no zero-point energy unless they say so. Against 9 binding energies of H, O and small molecules on Ru, Rh and Ir, derived from measurements, the mean absolute error was 0.33 eV (29% of the mean size) in rev-vdW-DF2, 0.49 (43%) in r²SCAN+rVV10, 0.33 (29%) in optB88-vdW and 0.29 (25%) in RPBE. In rev-vdW-DF2, all of them were too strong. RPBE's error is mostly that of NH₃ and two alkanes, which it binds too weakly or not at all. In rev-vdW-DF2, 7 differences between them of over 0.2 eV (0.61 on average) were 25% off, and 100% had the right sign. So rev-vdW-DF2 missed our pass mark (0.2 eV and 25%, with differences under 50% off and 85% right in sign). Trends between faces are barely tested. No measured case had a halogen, a precursor or a large ligand, or was on Mo or a compound. In all 26 whole reactions that were checked against tabulated enthalpies (of metal halides, carbonyls and RuO₄), all four methods put the way from the gaseous precursor to the film too far uphill, by a mean 1.6 to 1.9 eV a molecule (47% to 57% of the mean size). Their spread doesn't show this error, and how it's shared among the steps is unknown."], "members": [{"member": "Al₃Sc(111)", "note": "In DFT 1 of its 5 starts didn't stay whole, and the lowest of those became AlHI* + I*, so this minimum may be a high and short-lived one, whose energy is no guide to how strongly the face binds it.", "rev-vdW-DF2": -2.24, "r²SCAN+rVV10": -2.29, "optB88-vdW": -2.23, "RPBE": -1.23}, {"member": "Al₃Ta(110)", "rev-vdW-DF2": -2.53, "r²SCAN+rVV10": -2.73, "optB88-vdW": -2.48, "RPBE": -1.71}, {"member": "Al₃Ti(110)", "rev-vdW-DF2": -2.33, "r²SCAN+rVV10": -2.49, "optB88-vdW": -2.27, "RPBE": -1.52}, {"member": "CoAl(110)", "note": "In DFT 1 of its 2 starts didn't stay whole, and the lowest of those became AlHI* + I*, so this minimum may be a high and short-lived one, whose energy is no guide to how strongly the face binds it.", "rev-vdW-DF2": -3.48, "r²SCAN+rVV10": -3.85, "optB88-vdW": -3.26, "RPBE": -2.16}, {"member": "Cu(111)", "rev-vdW-DF2": -2.22, "r²SCAN+rVV10": -2.75, "optB88-vdW": -2.16, "RPBE": -0.92}, {"member": "D0₂₃-ZrAl₃(110)", "rev-vdW-DF2": -2.57, "r²SCAN+rVV10": -2.75, "optB88-vdW": -2.51, "RPBE": -1.77}, {"member": "IrAl(110)", "note": "It is 0.18 eV higher in rev-vdW-DF2 in the lowest pose found with no bond past the usual limit. In DFT 1 of its 3 starts didn't stay whole, and the lowest of those became AlHI* + I*, so this minimum may be a high and short-lived one, whose energy is no guide to how strongly the face binds it.", "rev-vdW-DF2": -3.3, "r²SCAN+rVV10": -3.69, "optB88-vdW": -3.21, "RPBE": -2.39}, {"member": "Mo(110)", "note": "In DFT 2 of its 3 starts didn't stay whole, and the lowest of those became Al* + H* + 2 I*, so this minimum may be a high and short-lived one, whose energy is no guide to how strongly the face binds it.", "rev-vdW-DF2": -4.2, "r²SCAN+rVV10": -4.58, "optB88-vdW": -4.04, "RPBE": -2.84}, {"member": "NiAl(100)", "rev-vdW-DF2": -2.92, "r²SCAN+rVV10": -3.08, "optB88-vdW": -2.97, "RPBE": -1.97}, {"member": "NiAl(110)", "rev-vdW-DF2": -2.18, "r²SCAN+rVV10": -2.5, "optB88-vdW": -2.12, "RPBE": -1.26}, {"member": "Ni₂Al₃(10-11)", "rev-vdW-DF2": -2.71, "r²SCAN+rVV10": -2.81, "optB88-vdW": -2.78, "RPBE": -1.87}, {"member": "RhAl(110)", "note": "In DFT 4 of its 6 starts didn't stay whole, and the lowest of those became AlHI* + I*, so this minimum may be a high and short-lived one, whose energy is no guide to how strongly the face binds it.", "rev-vdW-DF2": -3.11, "r²SCAN+rVV10": -3.45, "optB88-vdW": -2.94, "RPBE": -1.83}, {"member": "RuAl(100)", "rev-vdW-DF2": -2.8, "r²SCAN+rVV10": -3.01, "optB88-vdW": -2.81, "RPBE": -2.0}, {"member": "γ-TiAl(110)", "rev-vdW-DF2": -2.28, "r²SCAN+rVV10": -2.49, "optB88-vdW": -2.25, "RPBE": -1.54}, {"member": "η₂-CuAl(001)", "rev-vdW-DF2": -2.3, "r²SCAN+rVV10": -2.46, "optB88-vdW": -2.36, "RPBE": -1.5}, {"member": "θ-CuAl₂(001)", "rev-vdW-DF2": -2.03, "r²SCAN+rVV10": -2.17, "optB88-vdW": -2.06, "RPBE": -1.26}, {"member": "θ-CuAl₂(101)", "rev-vdW-DF2": -1.76, "r²SCAN+rVV10": -2.03, "optB88-vdW": -1.76, "RPBE": -0.88}], "agreement": {"margin": 0.05, "all methods but RPBE": {"on_each_member's_sign": {"agree": 17, "disagree": 0}, "on_each_pair's_order": {"agree": 116, "disagree": 5, "too_close_to_tell": 15}}, "all methods": {"on_each_member's_sign": {"agree": 17, "disagree": 0}, "on_each_pair's_order": {"agree": 109, "disagree": 10, "too_close_to_tell": 17}}, "r²SCAN+rVV10 against rev-vdW-DF2": {"on_each_member's_sign": {"agree": 17, "disagree": 0}, "on_each_pair's_order": {"agree": 120, "disagree": 4, "too_close_to_tell": 12}, "mean_difference": -0.245, "mean_absolute_difference_as_percent_of_the_mean_size": 9.3, "mean_absolute_difference_in_changes_between_members_as_percent_of_their_mean_size": 21.1}, "optB88-vdW against rev-vdW-DF2": {"on_each_member's_sign": {"agree": 17, "disagree": 0}, "on_each_pair's_order": {"agree": 125, "disagree": 0, "too_close_to_tell": 11}, "mean_difference": 0.0441, "mean_absolute_difference_as_percent_of_the_mean_size": 2.6, "mean_absolute_difference_in_changes_between_members_as_percent_of_their_mean_size": 13.8}, "RPBE against rev-vdW-DF2": {"on_each_member's_sign": {"agree": 17, "disagree": 0}, "on_each_pair's_order": {"agree": 119, "disagree": 4, "too_close_to_tell": 13}, "mean_difference": 0.959, "mean_absolute_difference_as_percent_of_the_mean_size": 36.3, "mean_absolute_difference_in_changes_between_members_as_percent_of_their_mean_size": 34.1}}}]}